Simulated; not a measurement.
{"formula": "PS2", "space_group": "C2", "property": "phonon spectrum", "method": {"name": "harmonic phonons by finite displacements in r²SCAN+rVV10", "program": "The DFT code for the forces and phonopy 4.13 for the interpolation, with our own scripts for the force constants and sums", "known_error": "In our tests of r²SCAN on insulators without moments, the highest optical frequency at Γ, without any longitudinal shift, was typically 1.3% from the measured one (91 crystals) and the entropy at 298 K 1.2% (62), with nine in ten within about 6 and 4%, but one soft polar mode was 30% too low."}, "notes": ["The force constants are from frozen waves at 6 distinct wavevectors, on a superlattice that is at least 8 Å across.", "The LO–TO splitting is from Born charges and ε∞ found by perturbation theory with r²SCAN.", "The optical frequencies at Γ are without the shift of the longitudinal modes.", "The sums over the modes are given whether or not the crystal survives to each temperature, and leave out anharmonicity and thermal expansion.", "An instability between the calculated wavevectors could be missed, as could a weak one to a uniform strain.", "The Debye temperature is that of a Debye spectrum with the same mean frequency, and can lie far from the usual one, which rests on the sound waves.", "The dispersion's lines are in the reciprocal axes of the conventional cell, and run from Γ up to the wave that doubles the primitive cell. A point with * is interpolated, which is least sure for the lowest branches, and can make a real mode imaginary. At ζ = 0 the longitudinal modes have their shift for that direction. On a superlattice under 10 Å across, a low mode with * can be off by half or more, as one was in our test of HfVGe. Here the interpolation may well make the lowest modes too soft.", "Wavevectors q are in the reciprocal axes of the conventional cell.", "The remaining notes are on the crystal's structure and ground state.", "The gap in r²SCAN+rVV10 is typically 20 to 30% too narrow, by our tests."], "caution": "Some of these results are doubtful; see the notes after them.", "values": {"has_imaginary_modes": null, "highest_frequency_cm-1": 511, "optical_frequencies_at_gamma_cm-1": [40, 41, 73, 91, 94, 113, 119, 146, 158, 165, 173, 201, 206, 225, 229, 258, 261, 267, 272, 347, 354, 391, 396, 410, 411, 420, 422, 429, 432, 487, 490, 496, 499], "highest_longitudinal_frequency_at_gamma_cm-1": 500, "frequencies_at_zone_boundary_cm-1": {"q = (0, 0, 1/2)": [11, 11, 38, 39, 50, 51, 89, 92, 118, 118, 152, 152, 168, 170, 204, 204, 227, 228, 259, 259, 270, 270, 348, 354, 391, 396, 410, 411, 420, 422, 429, 432, 487, 489, 498, 499], "q = (1, 0, 0)": [18, 31, 62, 66, 71, 75, 109, 111, 131, 134, 144, 146, 173, 175, 193, 194, 224, 224, 239, 240, 267, 269, 348, 354, 397, 402, 417, 419, 420, 422, 433, 434, 480, 480, 510, 511], "q = (1, 0, 1/2)": [21, 30, 56, 57, 79, 79, 108, 109, 132, 134, 144, 145, 174, 174, 194, 194, 224, 225, 239, 239, 268, 268, 348, 354, 397, 402, 417, 417, 423, 423, 434, 434, 480, 480, 510, 510], "q = (1/2, 1/2, 0)": [38, 43, 57, 63, 87, 96, 112, 119, 131, 136, 153, 154, 163, 165, 169, 170, 200, 200, 266, 267, 281, 283, 376, 381, 382, 388, 419, 419, 423, 425, 455, 458, 462, 465, 494, 495], "q = (1/2, 1/2, 1/2)": [39, 45, 58, 63, 87, 95, 112, 118, 132, 135, 153, 154, 163, 165, 169, 170, 199, 201, 266, 267, 280, 284, 376, 381, 382, 388, 419, 419, 423, 424, 456, 458, 462, 465, 494, 495]}, "dispersion_cm-1": {"(ζ, 0, 0)": {"ζ = 0": [0, 0, 0, 40, 41, 73, 91, 94, 113, 119, 146, 158, 165, 173, 201, 206, 226, 229, 257, 261, 267, 272, 347, 354, 392, 400, 411, 420, 422, 428, 429, 432, 487, 490, 496, 500], "ζ = 1/2*": [25, 31, 42, 64, 77, 81, 89, 97, 111, 115, 143, 147, 178, 180, 195, 197, 231, 233, 245, 247, 268, 271, 348, 354, 395, 401, 414, 419, 422, 425, 431, 432, 482, 483, 505, 506], "ζ = 1": [18, 31, 62, 66, 71, 75, 109, 111, 131, 134, 144, 146, 173, 175, 193, 194, 224, 224, 239, 240, 267, 269, 348, 354, 397, 402, 417, 419, 420, 422, 433, 434, 480, 480, 510, 511]}, "(0, ζ, 0)": {"ζ = 0": [0, 0, 0, 40, 41, 73, 91, 94, 113, 121, 146, 158, 165, 173, 206, 209, 225, 229, 257, 261, 267, 272, 352, 374, 391, 396, 410, 411, 420, 423, 430, 437, 488, 490, 496, 499], "ζ = 1/2*": [33, 46, 63, 71, 92, 94, 105, 120, 126, 128, 154, 154, 160, 165, 179, 184, 191, 193, 269, 274, 277, 279, 377, 381, 383, 387, 419, 420, 423, 425, 456, 458, 462, 465, 493, 495], "ζ = 1": [18, 31, 62, 66, 71, 75, 109, 111, 131, 134, 144, 146, 173, 175, 193, 194, 224, 224, 239, 240, 267, 269, 348, 354, 397, 402, 417, 419, 420, 422, 433, 434, 480, 480, 510, 511]}, "(0, 0, ζ)": {"ζ = 0": [0, 0, 0, 40, 41, 73, 91, 94, 113, 119, 146, 158, 165, 173, 201, 206, 225, 229, 258, 261, 267, 272, 347, 354, 391, 397, 410, 411, 420, 422, 429, 432, 487, 490, 498, 499], "ζ = 1/4*": [7, 8, 27, 39, 40, 67, 90, 93, 115, 119, 148, 156, 166, 172, 202, 206, 226, 229, 258, 260, 268, 272, 347, 354, 391, 397, 410, 411, 420, 422, 429, 432, 487, 489, 498, 499], "ζ = 1/2": [11, 11, 38, 39, 50, 51, 89, 92, 118, 118, 152, 152, 168, 170, 204, 204, 227, 228, 259, 259, 270, 270, 348, 354, 391, 396, 410, 411, 420, 422, 429, 432, 487, 489, 498, 499]}}, "density_of_states": {"bin_width_cm-1": 40, "percent_of_modes": [5, 8, 11, 10, 12, 5, 10, 1, 2, 9, 15, 6, 8]}, "mean_frequency_cm-1": 259, "mean_frequency_by_element_cm-1": {"P": 295, "S": 241}, "debye_temperature_of_the_mean_frequency_K": 498, "widest_gap_cm-1": 63, "branch_groups": [{"branches": 22, "range_cm-1": [0, 284], "kinetic_energy_percent": {"S": 74, "P": 26}}, {"branches": 4, "range_cm-1": [347, 402], "kinetic_energy_percent": {"S": 51, "P": 49}}, {"branches": 10, "range_cm-1": [410, 511], "kinetic_energy_percent": {"S": 57, "P": 43}}], "zero_point_energy_meV_per_atom": 48.2, "vibrational_free_energy_meV_per_atom": {"50 K": 48, "100 K": 44, "200 K": 29, "298 K": 5, "600 K": -108, "1000 K": -316}, "vibrational_entropy_J_per_K_mol_atoms": {"50 K": 3.7, "100 K": 9.3, "200 K": 19.5, "298 K": 27.5, "600 K": 43.4, "1000 K": 55.9}, "isochoric_heat_capacity_J_per_K_mol_atoms": {"50 K": 5.5, "100 K": 11.1, "200 K": 18.2, "298 K": 21.3, "600 K": 23.9, "1000 K": 24.6}, "isochoric_specific_heat_at_298_K_J_per_g_K": 0.672, "mean_on_site_force_constant_N_per_m": {"P": 199, "S": 152}, "rms_displacement_along_one_axis_at_298_K_Å": null, "rms_displacement_along_one_axis_at_0_K_Å": null, "rms_displacement_by_axis_at_298_K_Å": null}, "structure": {"cell": {"a": 13.718, "b": 4.229, "c": 11.312, "beta": 122.64}, "sites": [["P", "4c", 0.1393, 0, 0.4524], ["P", "4c", 0.1833, 0.8452, 0.0498], ["S", "4c", 0.0302, 0.1299, 0.9337], ["S", "4c", 0.089, 0.2831, 0.5682], ["S", "4c", 0.1748, 0.6759, 0.8668], ["S", "4c", 0.2047, 0.3332, 0.3662]], "relaxed_in": "r²SCAN+rVV10", "starting_structure": "a calculated one from the Alexandria database"}, "ground_state": {"method": "r²SCAN+rVV10", "program": "dft", "energy_above_hull_meV_per_atom": 98, "magnetic_order": "none"}, "notes_on_the_results": {"notes": ["No mode is imaginary at the wavevectors that were calculated. Between them the interpolation dips to 7i cm⁻¹ in a few modes, which is probably its own error.", "The mode of 11 cm⁻¹ at q = (0, 0, 1/2) is within the calculation's noise of zero, and so might be imaginary.", "The zone's boundary is listed only where a wave doubles the cell. The softest mode there has 67% of its kinetic energy on S and 33% on P.", "The displacements are unsettled and may be far off, and the sums at 50 to 200 K are less sure than the rest, since they rest on the longest waves, which the interpolation makes too soft."]}, "run_times": {"this_property": ["r²SCAN+rVV10 single point, 163 runs: from 5 s (12 atoms, 128 k-points) to 61 s (24 atoms, 64 k-points) on 16 vCPUs, summing to 63 min.", "r²SCAN DFPT permittivity and Born charges with their ground state (12 atoms, 81 k-points, further k-points of its own for the field's response): 38 s on 16 vCPUs (Intel Xeon).", "phonopy, phonon spectrum and thermal properties from given force constants (12 atoms): 4 s on 4 vCPUs (AMD EPYC).", "phonopy, phonon density of states from given force constants (12 atoms): 2 s on 4 vCPUs (AMD EPYC).", "phonopy, phonon dispersion from given force constants (12 atoms): 1 s on 4 vCPUs (AMD EPYC).", "Together these used 17 vCPU-hours."]}}